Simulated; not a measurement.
{"formula": "Ca2Pd6InB", "space_group": "C2/m", "property": "electric field gradients and quadrupole couplings", "method": {"name": "r²SCAN", "program": "our DFT code", "known_error": "In our tests on 74 crystals, 83 quadrupole couplings of various elements lay typically 10% from the measured ones, and within 25% four times in five, though small ones can be far off."}, "notes": ["The gradients are for atoms at rest. Vzz is the tensor's principal value of largest size. A coupling is the size of eQVzz/h, for the isotope's tabulated quadrupole moment Q (Stone, IAEA, INDC(NDS)-0833, 2021). A site's number counts its element's sites in the structure's order.", "Spin–orbit coupling is left out, which can move the gradients at and beside In. In our tests it moved some heavy elements' by next to nothing, and Bi's in Bi₂Se₃ by over half."], "caution": "Some of these results are doubtful; see the notes after them.", "structure": {"cell": {"a": 9.957, "b": 5.746, "c": 7.39, "beta": 116.99}, "sites": [["Ca", "4i", 0.2722, 0, 0.8121], ["Pd", "4i", 0.2682, 0, 0.3302], ["Pd", "8j", 0.0259, 0.2409, 0.3246], ["In", "2a", 0, 0, 0], ["B", "2d", 0, 0.5, 0.5]], "relaxed_in": "r²SCAN", "starting_structure": "a calculated one from the Alexandria database"}, "values": {"sites": {"Ca": {"Vzz_1e21_V_per_m2": 2.01, "asymmetry": 0.04, "isotope": "43Ca", "quadrupole_coupling_size_MHz": 1.98, "highest_NQR_line_MHz": 0.425}, "Pd1": {"Vzz_1e21_V_per_m2": -7.09, "asymmetry": 0.33, "isotope": "105Pd", "quadrupole_coupling_size_MHz": 113, "highest_NQR_line_MHz": 33.3}, "Pd2": {"Vzz_1e21_V_per_m2": -7.09, "asymmetry": 0.34, "isotope": "105Pd", "quadrupole_coupling_size_MHz": 113, "highest_NQR_line_MHz": 33.2}, "In": {"Vzz_1e21_V_per_m2": -24.8, "asymmetry": 0.02, "Vzz_axis": "at 36° to its shortest bond (to Pd)", "isotope": "115In", "quadrupole_coupling_size_MHz": 464, "highest_NQR_line_MHz": 77.3}, "B": {"Vzz_1e21_V_per_m2": -0.18, "asymmetry": 0.17, "isotope": "11B", "quadrupole_coupling_size_MHz": 0.175, "highest_NQR_line_MHz": 0.088}}}, "ground_state": {"method": "r²SCAN", "program": "our DFT code", "energy_above_hull_meV_per_atom": 95, "magnetic_order": "none"}, "notes_on_the_results": {"notes": ["By Löwdin's projections, In's p orbital along the axis of Vzz holds 0.99 electrons, and the two across it 0.71 each on average. These counts move charge from anions to cations, so they compare only between sites with like neighbours, and to about 0.03 electron. In our tests such counts followed large changes of a gradient, but not always those of about 10%.", "The gradient at Pd1 and Pd2 is what is left of large parts that cancel. In our repeats of gradients over 0.3 × 10²¹ V/m² that passed our other checks, our DFT code's and VASP's sizes differed by over a quarter at 3 of 36 sites of Pd and 12 of 55 of Pt.", "At Ca, Pd1, Pd2 and B, a coarser mesh of k-points may change the gradient by up to a quarter, or by 0.04 × 10²¹ V/m² where it is small.", "The remaining notes are on the crystal's structure and ground state.", "The crystal's structure is within 0.1 Å of space group R-3m."]}, "run_times": {"this_property": ["Our DFT code, r²SCAN single point with electric field gradients, 2 runs (10 atoms): 20 s (1,008 k-points) and 61 s (2,156 k-points) on 16 vCPUs.", "Our DFT code, r²SCAN single point (10 atoms, 480 k-points): 17 s on 16 vCPUs (AMD EPYC).", "Together these used 26 vCPU-minutes."]}}